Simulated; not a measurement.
{"formula": "Sr8Fe2Ru2O13", "space_group": "C2/m", "property": "lattice thermal conductivity", "of": {"temperature_K": 600}, "method": {"name": "the phonons' Boltzmann equation with three-phonon, four-phonon and isotope scattering but none by spins, and wave-like tunnelling between branches, on forces from r²SCAN+U", "program": "The DFT code, phono3py 4.13 and FourPhonon 1.3, with our own scripts for the force constants", "known_error": "In our test of r²SCAN near 300 K on 7 crystals with such strongly damped phonons, it was typically a factor of 1.4 from the measured value, and mostly too low. None of those was a metal or a magnet, or held hydrogen."}, "notes": ["The crystal is taken as perfectly ordered, and any mixing of its elements on one kind of site, as in a solid solution, would usually lower the conductivity, and greatly if their masses differ widely.", "The conductivity is a mean over directions, for the perfect lattice as it is at 0 K, whether or not that survives to this temperature.", "The force constants were fitted to the forces in 70 randomly displaced supercells, with Born charges found by perturbation theory with PBEsol+U, on the crystal as relaxed in that, with a U of 3.5 eV on Fe and 3.5 eV on Ru.", "The forces are those of the antiferromagnetic state that was calculated, at 0 K. Heat that the spins carry is left out, and so is their scattering of phonons. That scattering would lower the lattice's part, above all where the spins are disordered. In our test at 300 K, MnF₂, MnO and MnTe, and NiO and Fe₂O₃ with a U, came out at 0.7 to 1.4 times their measured conductivities, but Cr₂O₃ at 3.4 times.", "The strongest bonds set the cubic forces' share, which says little of a loosely held atom.", "The carriers' medians are weighted by the heat that each mode carries, and that of the free path needn't be the product of the other two. These medians follow whichever modes still carry the heat, so more scattering can raise them.", "Branches are counted from the lowest at each wavevector.", "The phonons' mesh has 270 wavevectors, and a listed mode's share of the heat is that of all its equivalent wavevectors together. The modes nearest Γ also stand for the longer waves that the mesh misses, so their shares, and those of the lowest frequencies, depend on the mesh.", "Tunnelling between branches is in the conductivity, and is left out of the shares of the heat and of the medians.", "An element's sites are numbered in the order in which the structure lists them.", "The heat capacity and the diffusivity too are the vibrations' alone.", "Wavevectors q are in the reciprocal axes of the conventional cell.", "The remaining notes are on the crystal's structure and ground state.", "r²SCAN+U can choose the wrong magnetic order, or give one to a crystal that really has none."], "caution": "Some of these results are doubtful; see the notes after them.", "values": {"conductivity_W_per_m_K": 2.2, "conductivity_by_axis_W_per_m_K": {"a": 1.9, "b": 2.2, "c": 2.1}, "principal_conductivities_W_per_m_K": [1.9, 2.2, 2.5], "isotopically_pure_conductivity_W_per_m_K": 2.2, "conductivity_in_100_nm_grains_W_per_m_K": 1.9, "conductivity_by_axis_within_one_100_nm_grain_W_per_m_K": {"a": 1.7, "b": 1.9, "c": 1.9}, "frequency_below_which_heat_is_carried_in_100_nm_grains_cm-1": {"50%": 66, "90%": 246}, "percent_of_heat_by_the_lowest_three_branches_in_100_nm_grains": 65, "lattice_thermal_diffusivity_mm2_per_s": 0.81, "isochoric_heat_capacity_MJ_per_m3_K": 2.68, "heat_carriers": {"median_free_path_nm": 14, "median_speed_km_per_s": 3.0, "median_lifetime_ps": 4.5, "percent_of_heat_capacity_that_carries_half_the_heat": 0.56}, "frequency_below_which_heat_is_carried_cm-1": {"50%": 63, "90%": 196}, "percent_of_heat_by_frequency_cm-1": {"0 to 50": 37, "50 to 100": 42, "100 to 150": 8, "150 to 200": 4, "200 to 250": 2, "250 to 300": 2, "300 to 350": 1, "350 to 400": 1, "over 400": 5}, "percent_of_heat_by_branch": {"1": 18, "2": 28, "3": 25, "4": 3, "5": 3, "6": 1, "7 to 75": 22}, "modes_that_carry_the_most_heat": [{"branch": 3, "at": "q = (0, 1/3, 1/9)", "equivalent_wavevectors": 4, "frequency_cm-1": 69, "speed_km_per_s": 5.8, "lifetime_ps": 5.9, "percent_of_heat": 3.4}, {"branch": 3, "at": "q = (1/5, 1/3, 0)", "equivalent_wavevectors": 4, "frequency_cm-1": 63, "speed_km_per_s": 5.7, "lifetime_ps": 5.6, "percent_of_heat": 3.4}, {"branch": 3, "at": "q = (1/5, 1/3, −1/9)", "equivalent_wavevectors": 4, "frequency_cm-1": 64, "speed_km_per_s": 5.5, "lifetime_ps": 5.5, "percent_of_heat": 2.9}, {"branch": 3, "at": "q = (0, 1/3, 0)", "equivalent_wavevectors": 2, "frequency_cm-1": 53, "speed_km_per_s": 6.0, "lifetime_ps": 6.5, "percent_of_heat": 2.9}, {"branch": 2, "at": "q = (0, 0, 1/9)", "equivalent_wavevectors": 2, "frequency_cm-1": 24, "speed_km_per_s": 3.2, "lifetime_ps": 25, "percent_of_heat": 2.4}, {"branch": 3, "at": "q = (1/5, 0, 0)", "equivalent_wavevectors": 2, "frequency_cm-1": 35, "speed_km_per_s": 5.6, "lifetime_ps": 9.7, "percent_of_heat": 2.3}, {"branch": 2, "at": "q = (1/5, 0, −1/9)", "equivalent_wavevectors": 2, "frequency_cm-1": 23, "speed_km_per_s": 3.1, "lifetime_ps": 27, "percent_of_heat": 2.3}, {"branch": 3, "at": "q = (0, 0, 1/9)", "equivalent_wavevectors": 2, "frequency_cm-1": 45, "speed_km_per_s": 5.9, "lifetime_ps": 6.5, "percent_of_heat": 2.0}], "heat_capacity_weighted_anharmonic_linewidth_percent_of_frequency": 5.6, "cubic_forces_at_classical_thermal_displacements_percent_of_harmonic": 24, "four_phonon_percent_of_heat_carrying_phonons_scattering": 10, "tunnelling_percent_of_conductivity": 29}, "structure": {"cell": {"a": 11.691, "b": 12.908, "c": 5.385, "beta": 114.85}, "sites": [["Sr", "8j", 0.1229, 0.347, 0.8687], ["Sr", "8j", 0.1262, 0.1456, 0.3725], ["Fe", "4i", 0.1243, 0, 0.8734], ["Ru", "4i", 0.3766, 0, 0.6308], ["O", "2a", 0, 0, 0], ["O", "2b", 0, 0.5, 0], ["O", "2c", 0, 0, 0.5], ["O", "4i", 0.2669, 0, 0.2491], ["O", "8j", 0.1235, 0.337, 0.3702], ["O", "8j", 0.1369, 0.1556, 0.8636]], "relaxed_in": "r²SCAN+U (U = 2.5 eV on Fe)", "starting_structure": "a calculated one from the Alexandria database"}, "ground_state": {"method": "r²SCAN+U", "program": "dft", "energy_above_hull_meV_per_atom": 73, "magnetic_order": "antiferromagnetic"}, "notes_on_the_results": {"notes": ["The direction of the lowest principal value lies 20° from a.", "The conductivity would be 8% higher without four-phonon scattering, and unchanged in the relaxation-time approximation.", "Our own correction for the longest sound waves, which phono3py's mesh samples poorly, gives 12% of the conductivity.", "The grains' walls are taken to scatter every phonon. The conductivity in grains includes 0.63 W/(m K) of tunnelling, which was calculated again with the walls' scattering added to the modes' widths. The values by axis within one grain include tunnelling.", "Tunnelling isn't calculated again for the mean values without four-phonon scattering and with one isotope of each element, but is held at 0.63 W/(m K).", "By the fitted force constants, the lowest optical mode at Γ is 92 cm⁻¹, with 76% of its kinetic energy on Sr (52% on Sr2 and 24% on Sr1) and 12% on O; and the lowest mode of the waves that double the cell, at q = (1/2, 1/2, 0), is 55 cm⁻¹, with 60% of its kinetic energy on Sr (38% on Sr1 and 22% on Sr2), 24% on Ru and 15% on O. A mode can be low because its atoms are heavy, so these shares needn't show which atom is held most loosely.", "At 600 K its phonons are strongly damped. Heat then also shifts their frequencies, which is left out, and can change the value by a third or more.", "A separate calculation of its harmonic spectrum, by frozen waves, found no imaginary mode at its own wavevectors.", "The remaining notes are on the crystal's structure and ground state.", "Against the structure on which the magnetic orders were first compared, the lowest one's relaxation strains the crystal by up to 2.1% and shifts atoms by up to 0.06 Å.", "The crystal has moments on Ru, which has no U, and in our tests on such compounds the gap in r²SCAN+U was typically a third of HSE06's.", "The ground state leaves out spin–orbit coupling, which is strong on Ru, and can change or remove the moments, and with them the order and any gap."]}, "run_times": {"this_property": ["Drawing of randomly displaced supercells: 2 s on 4 vCPUs (AMD EPYC).", "r²SCAN+U single point, 74 runs (spin-polarised): from 17 s (75 atoms, 4 k-points) to 6.8 min (125 atoms, 2×2×2 k-mesh) on 16 vCPUs, summing to 1.7 h.", "PBEsol+U single point, 2 runs (25 atoms, 36 k-points, spin-polarised): 35 to 37 s each on 4 vCPUs (AMD EPYC).", "PBEsol+U single point (25 atoms, 105 k-points, spin-polarised): 28 s on 16 vCPUs (AMD EPYC).", "PBEsol+U search for the lowest filling of the orbitals (25 atoms, 12 k-points, spin-polarised, light settings): 93 s on 4 vCPUs (AMD EPYC).", "PBEsol+U relaxation (25 atoms, 36 k-points, spin-polarised, 8 steps): 98 s on 16 vCPUs (Intel Xeon).", "PBEsol+U single point with band energies, 3 runs (25 atoms, 105 k-points, spin-polarised): from 32 s (bands at 25 k-points) to 64 s (bands at 68 k-points) on 16 vCPUs (AMD EPYC), summing to 2.1 min.", "PBEsol+U DFPT permittivity and Born charges with their ground state (25 atoms, 45 k-points, further k-points of its own for the field's response, spin-polarised): 3.5 min on 16 vCPUs (AMD EPYC).", "phono3py and FourPhonon, phonon Boltzmann transport with three-phonon scattering and randomly sampled four-phonon processes, after a fit of force constants to given forces (25 atoms, 270 three-phonon q-points): 10 min on 16 vCPUs (Intel Xeon).", "Together these used 33 vCPU-hours."]}}